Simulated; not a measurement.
{"title": "Cl* + H* → HCl(g), at the two atoms of one dimer (Si–Cl and Si–H) on otherwise H-covered Si(001)-2×1, with one As atom in the nearest like top site that isn't bonded to the site", "sort": "recombinative desorption", "process": "epitaxy on Si from the vapour, or its doping, pretreatment or contamination", "equation": "Cl* + H* → HCl(g)", "surface": "H-covered Si(001)-2×1, with one As atom in the nearest like top site that isn't bonded to the site: rows of dimers, eight to a cell. Each dangling bond bears H, except on As and at the reacting site. The site is the two atoms of one dimer (Si and Si), of which the first bears Cl and the second H. In the equation, * marks a group on the surface.", "series": [{"series": "recombinative desorption, as a guest atom changes (reaction: Cl* + H* → HCl(g); crystal: Si; face: (001)-2×1; cover of the other sites: H; at the two atoms of one dimer (Si–Cl and Si–H))", "what_changes": "a guest atom", "here": "with one As atom in the nearest like top site that isn't bonded to the site"}, {"series": "recombinative desorption, as the reaction changes (crystal: Si; face: (001)-2×1; cover of the other sites: H; site: the two atoms of one dimer; a guest atom: with one As atom in the nearest like top site that isn't bonded to the site)", "what_changes": "the reaction", "here": "Cl* + H* → HCl(g), at the two atoms of one dimer (Si–Cl and Si–H)"}, {"series": "recombinative desorption, as the cover of the other sites changes (reaction: Cl* + H* → HCl(g); crystal: Si; face: (001)-2×1; a guest atom: with one As atom in the nearest like top site that isn't bonded to the site; at the two atoms of one dimer (Si–Cl and Si–H))", "what_changes": "the cover of the other sites", "here": "H"}, {"series": "recombinative desorption, as the site changes (reaction: Cl* + H* → HCl(g); crystal: Si; face: (001)-2×1; cover of the other sites: H; a guest atom: with one As atom in the nearest like top site that isn't bonded to the site)", "what_changes": "the site", "here": "at the two atoms of one dimer (Si–Cl and Si–H)"}], "method": {"slab": "The slab has 7 atomic layers, and was built at the bulk's r²SCAN+rVV10 lattice constants. Its lowest two layers are held, as is the underside's ending of H. The top's reconstruction and cover were chosen, and weren't tested against others. For this record DFT relaxed all but the 64 held atoms of the slab's 159 (Si₁₁₁AsH₄₆Cl), in a periodic cell of 15.37 by 15.37 Å at 90° (2.36 nm²) that is 25 Å high.", "dft": "Plane-wave PAW DFT in our DFT code, with a cutoff of 510 eV (around which the plane waves fade out), the single k-point (0.25, 0.25), Gaussian smearing of 0.02 eV and a dipole correction. Each gas is one molecule in a box, at the same cutoff. Structures were converged on r²SCAN+rVV10's own forces, to 0.03 eV/Å unless a doubt says otherwise, by our optimiser, in which a learned potential only chooses the next point. Each energy is then a single point with a search for lower electronic states, magnetic ones included. The values in HSE06-D3(BJ), rev-vdW-DF2 and RPBE are such single points on r²SCAN+rVV10's structures, and not those methods' own minima or saddles. RPBE has no dispersion term, so can put a state that dispersion binds, as it does a large adsorbed molecule, far too high.", "search": "Paths were searched with the potential PET-MAD (PET-MAD-S 1.6, learned from r²SCAN without spin), with D3(BJ) added. From 3 choices of reacting atoms it relaxed 95 poses with the bonds half made, tried to climb from 3 of them to saddles, and drove the bonds from 10 other starts, and found 7 paths, repeats included. 2 of the lowest paths were then tried in DFT. The record gives one that runs downhill from the gas if there is one, and otherwise the lowest, preferring those without side reactions. Each saddle has a negative curvature in DFT, and was followed down on both sides. A lower path, or another reaction altogether, may exist.", "zero_point_terms": "They are harmonic, from the vibrations of 8 atoms at and around the reacting bonds, with all the others held. Each is for r²SCAN+rVV10's own states, and needn't suit a method whose value is between others."}, "known_errors": ["This sort of step missed our check against measurements. Against 6 measured barriers to the desorption of H₂ from Si, Ge and diamond, and of HCl and HBr from Ge, with zero-point terms added and the lowest of our mechanisms for each, r²SCAN+rVV10 was off by 0.33 eV on average (15% of their mean size), and too high in 4. On the same structures the error was 0.34 eV (15%) in HSE06-D3(BJ), 0.43 eV (19%) in rev-vdW-DF2, 0.49 eV (21%) in RPBE. Of 8 differences over 0.3 eV between those cases, r²SCAN+rVV10 had the right sign in 8, and was off by 0.63 eV (39%) on average. Most of the references rest on desorption peaks with an assumed prefactor, and are uncertain by about 15%. The largest misses, on diamond, are each for one mechanism. ", "In 94 random steps of this kind, a second search with two to four times the tries found a path more than 0.1 eV lower, or one with no barrier, in 6, where barriers averaged 1.0 eV. Six slower ones hadn't ended, and neither search can find a mechanism that wasn't among its routes.", "On our structures, mostly of non-metals, VASP's single points repeated 133 of r²SCAN+rVV10's barriers to 0.008 eV on average (1% of their mean size), and 159 reaction energies to 0.012 eV (1%). A finer k-mesh moved such values by under 0.01 eV on average (under 1%), and by 0.17 eV at most.", "Energies are electronic ones, extrapolated to no smearing, with no zero-point, thermal or entropy terms and no spin–orbit coupling. They hold for this slab and coverage, and the slab's size wasn't varied for this case."], "doubts": ["Some of these results are doubtful; see the notes after them."], "reacting_bonds": {"site_and_mechanism": "the two groups join and leave", "bonds_to_form": ["Cl159–H158"], "bonds_to_break": ["Si12–H158"], "bonds_free_to_break_or_stay": ["Si11–Cl159"]}, "outcome": "One saddle was found on the path. The path's largest rise is from the surface before the step to the products apart.", "values": [{"quantity": "barrier", "definition": "The energy of the saddle less that of the surface before the step.", "eV": {"r²SCAN+rVV10": 2.81, "HSE06-D3(BJ)": 2.71, "rev-vdW-DF2": 2.56, "RPBE": 2.52}, "agreement": "The slab's 3 methods with dispersion span 0.25 eV, or 9% of r²SCAN+rVV10's value.", "zero_point_term_to_add_eV": {"r²SCAN+rVV10": -0.05}}, {"quantity": "reverse barrier", "definition": "The energy of the saddle less that of the path's end.", "eV": {"r²SCAN+rVV10": 0.07, "HSE06-D3(BJ)": 0.05, "rev-vdW-DF2": 0.07, "RPBE": 0.0}, "agreement": "The slab's 3 methods with dispersion span 0.02 eV.", "zero_point_term_to_add_eV": {"r²SCAN+rVV10": -0.01}}, {"quantity": "largest rise", "definition": "Each method's own largest rise from one state to a later one, between the reactants and the products, among the states that it calculated. In r²SCAN+rVV10 it's from the surface before the step to the products apart.", "eV": {"r²SCAN+rVV10": 3.05, "HSE06-D3(BJ)": 3.0, "rev-vdW-DF2": 2.8, "RPBE": 2.52}, "agreement": "The slab's 3 methods with dispersion span 0.25 eV, or 8% of r²SCAN+rVV10's value.", "zero_point_term_to_add_eV": {"r²SCAN+rVV10": -0.08}}, {"quantity": "reaction energy", "definition": "The energy of the products apart less that of the surface before the step. It's negative where the step releases energy. The surface after is the lowest of 3 relaxed forms.", "eV": {"r²SCAN+rVV10": 3.05, "HSE06-D3(BJ)": 3.0, "rev-vdW-DF2": 2.8, "RPBE": 2.49}, "agreement": "The slab's 3 methods with dispersion agree on the sign, and span 0.25 eV, or 8% of r²SCAN+rVV10's value. RPBE, without dispersion, has the same sign as r²SCAN+rVV10.", "zero_point_term_to_add_eV": {"r²SCAN+rVV10": -0.08}}, {"quantity": "reaction energy before anything leaves", "definition": "The energy of the path's end less that of the surface before the step.", "eV": {"r²SCAN+rVV10": 2.74, "HSE06-D3(BJ)": 2.66, "rev-vdW-DF2": 2.49, "RPBE": 2.52}, "agreement": "The slab's 3 methods with dispersion agree on the sign, and span 0.25 eV, or 9% of r²SCAN+rVV10's value. RPBE, without dispersion, has the same sign as r²SCAN+rVV10.", "zero_point_term_to_add_eV": {"r²SCAN+rVV10": -0.04}}, {"quantity": "desorption energy of what leaves", "definition": "The energy of the products apart less that of the path's end. It includes the surface's relaxation afterwards, and no barrier to it was searched for.", "eV": {"r²SCAN+rVV10": 0.31, "HSE06-D3(BJ)": 0.33, "rev-vdW-DF2": 0.31, "RPBE": -0.03}, "agreement": "The slab's 3 methods with dispersion agree on the sign, and span 0.02 eV, or 6% of r²SCAN+rVV10's value.", "zero_point_term_to_add_eV": {"r²SCAN+rVV10": -0.04}}], "rate_constants": {"about": "log₁₀ of rates in s⁻¹ over one saddle at one site, by harmonic transition-state theory. Each takes its method's energies, and r²SCAN+rVV10's quantum vibrations of the atoms that the zero-point terms cover, with those under 50 cm⁻¹ raised to that. The spread is that of the methods with dispersion. It isn't the whole error, since tunnelling, other paths, anharmonic motion and the other atoms' entropy are left out. None is given where a barrier is too low for the theory, or from a molecule that the method binds by under 3kT. They haven't been checked against measurements, and aren't rates of growth or etching.", "tables": [{"of": "From the surface before the step over the saddle. The products lie above this saddle, so the whole step can be far slower.", "rates": [{"celsius": 400, "log10_per_second": {"r²SCAN+rVV10": -6.3, "HSE06-D3(BJ)": -5.6, "rev-vdW-DF2": -4.4, "RPBE": -4.1}, "spread_in_decades": 1.9}, {"celsius": 600, "log10_per_second": {"r²SCAN+rVV10": -1.4, "HSE06-D3(BJ)": -0.9, "rev-vdW-DF2": 0.0, "RPBE": 0.2}, "spread_in_decades": 1.4}, {"celsius": 800, "log10_per_second": {"r²SCAN+rVV10": 1.6, "HSE06-D3(BJ)": 2.0, "rev-vdW-DF2": 2.8, "RPBE": 3.0}, "spread_in_decades": 1.2}, {"celsius": 1000, "log10_per_second": {"r²SCAN+rVV10": 3.7, "HSE06-D3(BJ)": 4.1, "rev-vdW-DF2": 4.7, "RPBE": 4.8}, "spread_in_decades": 1.0}]}]}, "notes": ["HSE06-D3(BJ)'s values are less sure, since the program warned of the saddle, the path's end and the surface after the step (dispersion reference change)."], "states": {"about": "All of these are r²SCAN+rVV10's, unless a key names another method. An atom's number is its place in the cell, and a bonded neighbour is any atom within about 1.3 times the sum of the covalent radii, which at a saddle can be a mere contact. Energies count from the surface before the step, with any arriving gas far away. An imaginary wavenumber is from DFT's curvature along a direction that the optimiser's model gave, so its size is a lower limit. Stiff vibrations are the harmonic ones above 1300 cm⁻¹, of the atoms around the reacting bonds alone. Bader's charges are left out where their basins were doubtful, and on a slab with covalent bonds between like atoms, where their signs can mislead. Löwdin's are on another scale, and are too positive by the electrons that their orbitals miss, as their mean shows. A slab's gap and edges are those of the whole thin slab at its k-points, surface states and underside included, so they aren't the material's own. Those points omit Γ, so they can overstate even the slab's gap, and serve only to compare states. Where a molecule has no bound empty level, its LUMO is a state of its box. The dipole is the whole cell's, and is positive where its positive end is on top.", "in_order": [{"state": "the surface before the step", "is": "a minimum", "energy_eV": 0.0, "lengths_Å": {"Cl159–H158": 3.72, "Si12–H158": 1.49, "Si11–Cl159": 2.08}, "stiff_vibrations_per_cm": [2164], "bonded_neighbours_Å": {"Si11": "Cl159 2.08, Si27 2.36, Si23 2.36, Si12 2.41", "Si12": "H158 1.49, Si24 2.35, Si28 2.36, Si11 2.41", "H158": "Si12 1.49", "Cl159": "Si11 2.08"}, "loewdin_charges_e": {"Si11": 0.37, "Si12": 0.14, "H158": -0.04, "Cl159": -0.24, "mean of all atoms": 0.04}, "gap_eV": {"r²SCAN+rVV10": 1.95, "HSE06-D3(BJ)": 2.4}, "band_edges_from_the_vacuum_eV": {"r²SCAN+rVV10": {"highest_filled": -5.5, "lowest_empty": -3.56}, "HSE06-D3(BJ)": {"highest_filled": -5.76, "lowest_empty": -3.36}}, "dipole_e_Å": 0.02}, {"state": "the path's start", "is": "a minimum", "energy_eV": 0.0, "lengths_Å": {"Cl159–H158": 3.72, "Si12–H158": 1.49, "Si11–Cl159": 2.08}}, {"state": "the saddle", "is": "a saddle", "energy_eV": 2.81, "lengths_Å": {"Cl159–H158": 1.28, "Si12–H158": 3.7, "Si11–Cl159": 2.96}, "angles_deg": {"Si12–H158–Cl159": 100, "Si11–Cl159–H158": 86}, "imaginary_wavenumber_per_cm": 146, "stiff_vibrations_per_cm": [2907], "bonded_neighbours_Å": {"Si11": "Si12 2.33, Si27 2.34, Si23 2.34", "Si12": "Si11 2.33, Si24 2.38, Si28 2.39", "H158": "Cl159 1.28", "Cl159": "H158 1.28"}, "loewdin_charges_e": {"Si11": 0.23, "Si12": -0.19, "H158": 0.29, "Cl159": -0.09, "mean of all atoms": 0.04}, "gap_eV": {"r²SCAN+rVV10": 1.33, "HSE06-D3(BJ)": 1.73}, "dipole_e_Å": 0.26}, {"state": "the path's end", "is": "a minimum", "energy_eV": 2.74, "lengths_Å": {"Cl159–H158": 1.32, "Si12–H158": 4.12, "Si11–Cl159": 2.74}, "stiff_vibrations_per_cm": [2321], "bonded_neighbours_Å": {"Si11": "Si12 2.35, Si27 2.35, Si23 2.35", "Si12": "Si11 2.35, Si24 2.38, Si28 2.39", "H158": "Cl159 1.32", "Cl159": "H158 1.32"}, "loewdin_charges_e": {"Si11": 0.25, "Si12": -0.18, "H158": 0.24, "Cl159": -0.08, "mean of all atoms": 0.04}, "gap_eV": {"r²SCAN+rVV10": 1.39, "HSE06-D3(BJ)": 1.79}, "dipole_e_Å": 0.16}, {"state": "the surface after the step", "is": "a minimum", "bonded_neighbours_Å": {"Si11": "Si12 2.29, Si23 2.38, Si27 2.38", "Si12": "Si11 2.29, Si24 2.32, Si28 2.33"}, "loewdin_charges_e": {"Si11": -0.14, "Si12": 0.21, "mean of all atoms": 0.04}, "gap_eV": {"r²SCAN+rVV10": 1.16, "HSE06-D3(BJ)": 1.55}, "band_edges_from_the_vacuum_eV": {"r²SCAN+rVV10": {"highest_filled": -5.16, "lowest_empty": -3.99}, "HSE06-D3(BJ)": {"highest_filled": -5.34, "lowest_empty": -3.79}}, "dipole_e_Å": 0.09}, {"state": "the leaving gas", "is": "a molecule of HCl", "lengths_Å": {"Cl159–H158": 1.28}, "stiff_vibrations_per_cm": [2972], "bonded_neighbours_Å": {"H158": "Cl159 1.28", "Cl159": "H158 1.28"}, "loewdin_charges_e": {"H158": 0.28, "Cl159": -0.19, "mean of all atoms": 0.05}, "homo_lumo_gap_eV": {"r²SCAN+rVV10": 7.77, "HSE06-D3(BJ)": 8.29}}]}, "structures": {"about": "Positions in Å of the reacting groups and the atoms that hold them, with the vacuum along +z. The slab is periodic in its plane, so two bonded atoms may be printed a cell apart. The minima and saddles are r²SCAN+rVV10's.", "the path's start": "Si11 8.40 7.66 14.94; Si12 10.81 7.69 14.99; Si23 7.82 5.71 13.74; Si24 11.41 5.77 13.76; Si27 7.79 9.61 13.76; Si28 11.42 9.61 13.77; H158 11.30 7.68 16.39; Cl159 7.61 7.65 16.88", "the saddle": "Si11 8.72 7.66 14.59; Si12 10.95 7.68 15.24; Si23 7.83 5.67 13.72; Si24 11.39 5.83 13.80; Si27 7.79 9.64 13.76; Si28 11.40 9.54 13.81; H158 8.23 6.59 17.50; Cl159 7.31 7.42 17.18", "the path's end": "Si11 8.71 7.64 14.65; Si12 10.97 7.68 15.26; Si23 7.86 5.70 13.64; Si24 11.40 5.85 13.79; Si27 7.79 9.63 13.79; Si28 11.40 9.54 13.82; H158 7.64 5.68 16.63; Cl159 7.44 6.94 16.98"}, "notes_on_the_results": {"doubts": ["At the saddle none of the step's own bonds is clearly forming or breaking: each is either well beyond a bond's length or little changed by the unstable mode, in which H158 moves most. So it's either a very loose saddle or that of another motion on the way, such as a group's turning. Values that rest on it are this path's, and a better path may lie lower."]}, "run_times": ["relaxations with the learned potential PET-MAD and D3(BJ) (159 atoms): 25 s on 8 vCPUs (Intel Xeon).", "search for the step's paths with the learned potential PET-MAD and D3(BJ) (159 atoms): 4,059 s on 16 vCPUs (AMD EPYC).", "r²SCAN+rVV10 relaxation in our DFT code, with the learned potential PET-MAD choosing the steps, 4 runs (157 to 159 atoms): 71 to 171 s each on 16 vCPUs (AMD EPYC).", "r²SCAN+rVV10 single point in our DFT code, with a search for lower electronic states, 8 runs (157 to 159 atoms): 148 to 567 s each on 16 vCPUs (AMD EPYC, Intel Xeon).", "r²SCAN+rVV10 search for saddles and their ends in our DFT code, with the learned potential PET-MAD choosing the steps (159 atoms): 13,337 s on 16 vCPUs (AMD EPYC).", "r²SCAN+rVV10 relaxation of a molecule in our DFT code, with the learned potential PET-MAD choosing the steps (2 atoms): 22 s on 8 vCPUs (AMD EPYC).", "r²SCAN+rVV10 single point of a molecule in our DFT code, with a search for lower electronic states (2 atoms): 21 s on 8 vCPUs (AMD EPYC).", "rev-vdW-DF2 single point of a molecule in our DFT code, with a search for lower electronic states (2 atoms): 24 s on 8 vCPUs (AMD EPYC).", "RPBE single point of a molecule in our DFT code, with a search for lower electronic states (2 atoms): 11 s on 8 vCPUs (AMD EPYC).", "HSE06-D3(BJ) single point of a molecule in our DFT code, with a search for lower electronic states (2 atoms): 15 s on 8 vCPUs (Intel Xeon).", "rev-vdW-DF2 single point in our DFT code, with a search for lower electronic states (159 atoms): 71 s on 16 vCPUs (AMD EPYC).", "RPBE single point in our DFT code, with a search for lower electronic states (159 atoms): 73 s on 16 vCPUs (AMD EPYC).", "HSE06-D3(BJ) single point in our DFT code, with a search for lower electronic states (159 atoms): 19 s on one H200.", "rev-vdW-DF2 single points on 3 structures in our DFT code, with a search for lower electronic states (159 atoms): 338 s on 16 vCPUs (AMD EPYC).", "RPBE single points on 3 structures in our DFT code, with a search for lower electronic states (159 atoms): 240 s on 16 vCPUs (AMD EPYC).", "HSE06-D3(BJ) single points on 3 structures in our DFT code, with a search for lower electronic states (159 atoms): 57 s on one H200.", "r²SCAN+rVV10 force constants by finite differences in our DFT code, 4 runs (157 to 159 atoms): 445 to 831 s each on 16 vCPUs (AMD EPYC).", "r²SCAN+rVV10 force constants by finite differences in our DFT code (2 atoms): 33 s on 8 vCPUs (AMD EPYC)."]}